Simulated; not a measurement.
{"formula": "Cs3TaSe4", "space_group": "Pnma", "property": "spin–orbit splittings at the band edges", "method": {"name": "r²SCAN with spin–orbit coupling", "program": "dft", "known_error": "In our tests on 11 semiconductors with no atom heavier than tellurium, r²SCAN's split-off energies were typically 5% under the measured ones (in Carrier and Wei, arXiv:cond-mat/0403409), while its gaps are usually too narrow, and its spin splittings have had only one test against measurement (Sakano et al., arXiv:1205.3005)."}, "notes": ["The bands, and so the gap, were made self-consistent with spin–orbit coupling, with no atom moved.", "The crystal has an inversion, which with time reversal keeps every level twofold, so no band's spins are split.", "The remaining notes are on the crystal's structure and ground state.", "The gap in r²SCAN+rVV10 is typically 20 to 30% too narrow, by our tests."], "values": {"r²SCAN_gap_without_the_coupling_eV": 2.78, "r²SCAN_gap_with_the_coupling_eV": 2.74, "valence_top_at": "Γ", "conduction_bottom_at": "Γ", "valence_spin_splitting_meV": 0, "valence_spin_splitting_coefficient_α_eV_Å": 0, "conduction_spin_splitting_meV": 0, "conduction_spin_splitting_coefficient_α_eV_Å": 0}, "structure": {"cell": {"a": 10.24, "b": 11.835, "c": 10.239}, "sites": [["Cs", "4c", 0.1452, 0.25, 0.093], ["Cs", "8d", 0.0461, 0.5397, 0.2931], ["Ta", "4c", 0.2203, 0.25, 0.5201], ["Se", "4c", 0.0033, 0.25, 0.4305], ["Se", "4c", 0.2059, 0.25, 0.7531], ["Se", "8d", 0.1675, 0.5825, 0.9527]], "relaxed_in": "r²SCAN+rVV10", "starting_structure": "a calculated one from the Open Quantum Materials Database"}, "ground_state": {"method": "r²SCAN+rVV10", "program": "dft", "energy_above_hull_meV_per_atom": 0, "magnetic_order": "none"}, "notes_on_the_results": {"notes": ["Without the coupling, neither edge is a threefold level that lies clear of the other bands, so no split-off energy is given."]}, "run_times": {"this_property": ["r²SCAN single point (32 atoms, 8 k-points): 26 s on 4 vCPUs (AMD EPYC).", "r²SCAN single point (32 atoms, 36 k-points): 19 s on 16 vCPUs (AMD EPYC).", "r²SCAN single point with band energies, 2 runs (32 atoms, 8 k-points): 13 s (bands at 4 k-points) and 45 s (bands at 46 k-points) on 16 vCPUs (AMD EPYC).", "r²SCAN+SOC single point with band energies (32 atoms, 8 k-points, with a search for the band edges over many further k-points): 61 s on 16 vCPUs (AMD EPYC).", "Together these used 39 vCPU-minutes."]}}